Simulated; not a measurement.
{"formula": "Co3TeO8", "space_group": "R-3m", "property": "one free layer's structure and bands, and the energy to peel it off the crystal", "method": {"name": "r²SCAN+U+rVV10 (U = 2.3 eV on Co)", "program": "dft", "known_error": "Layers with moments or a Hubbard U are all but untested against measurement, and in our tests of r²SCAN+rVV10 on others its exfoliation energies lay within the wide scatter of measurements for three crystals and 35% under the one measurement for a fourth, and of gapless layers only graphene has been compared, whose work function it put 0.3 eV too low."}, "notes": ["The layer's gap and levels depend on the Hubbard U, and on the program: in our tests on three such layers, two programs' gaps differed by 0.03 to 0.5 eV.", "The layer's values leave out spin–orbit coupling.", "The free layer keeps the order of spins that it has within the crystal, and no other was tried.", "The shortest contact between the crystal's layers is O–O.", "The layer was relaxed with about 14 Å of vacuum between its images, keeping its symmetry, and wasn't tested for distortions or unstable vibrations. Its cell is converged to about 0.3% by its stress, with any steps made between relaxations in fixed cells.", "The space group and the ground state are the bulk crystal's, as are the sizes of the errors in the later notes, though their warnings about the method hold for the layer too.", "The remaining notes are on the crystal's structure and ground state.", "r²SCAN+U+rVV10 can choose the wrong magnetic order, or give one to a crystal that really has none."], "caution": "Some of these results are doubtful; see the notes after them.", "values": {"exfoliation_energy_meV_per_Å2": 22.0, "exfoliation_energy_meV_per_atom": 53, "exfoliation_energy_from_a_better_stacking_meV_per_Å2": 22.5, "layer_band_gap_eV": 0.0, "layer_gap_of_one_spin_eV": 2.75, "layer_work_function_eV": 7.7, "layer_magnetic_order": "ferromagnetic", "layer_net_moment_μB_per_formula_unit": 1.0, "layer_thickness_between_outermost_nuclei_Å": 1.97, "layer_strain_when_freed_percent": 0.0, "layer_spacing_in_the_crystal_Å": 4.42, "shortest_contact_between_layers_Å": 2.96}, "structure": {"free_layer": {"layer_group_in_its_standard_setting": "p-3m1", "cell": {"a": 5.757, "b": 5.757, "gamma": 120.0}, "columns": ["element", "x", "y", "height_Å", "moment_within_its_sphere_μB"], "atoms": [["Co", 0.0, 0.5, 0.0, 0.18], ["Co", 0.5, 0.0, 0.0, 0.18], ["Co", 0.5, 0.5, 0.0, 0.18], ["Te", 0.0, 0.0, 0.0, 0.0], ["O", 0.1681, 0.3361, -0.985, 0.0], ["O", 0.1681, 0.8319, -0.985, 0.0], ["O", 0.6639, 0.8319, -0.985, 0.0], ["O", 0.6667, 0.3333, -0.846, 0.19], ["O", 0.3333, 0.6667, 0.846, 0.19], ["O", 0.3361, 0.1681, 0.985, 0.0], ["O", 0.8319, 0.1681, 0.985, 0.0], ["O", 0.8319, 0.6639, 0.985, 0.0]], "relaxed_in": "r²SCAN+U+rVV10 (U = 2.3 eV on Co)"}, "bulk_crystal": {"cell": {"a": 5.757, "c": 13.259}, "sites": [["Co", "9d", 0.5, 0, 0.5], ["Te", "3b", 0, 0, 0.5], ["O", "6c", 0, 0, 0.231], ["O", "18h", 0.1651, 0.8349, 0.0928]], "relaxed_in": "r²SCAN+U+rVV10 (U = 2.3 eV on Co)", "starting_structure": "a calculated one from the Materials Project"}}, "ground_state": {"method": "r²SCAN+U+rVV10", "program": "dft", "energy_above_hull_meV_per_atom": 144, "magnetic_order": "ferromagnetic"}, "notes_on_the_results": {"notes": ["By an estimate from runs of rigid layers, the crystal would gain 0.5 meV/Å² by sliding its layers to another stacking.", "The layer's bands touch or nearly do, so in this method any gap is under 0.05 eV.", "Those are one spin's bands, and the other spin has a gap.", "The remaining notes are on the crystal's structure and ground state.", "Another structure of this formula, one from the Materials Project in space group P6_3mc, lies 48 meV per atom below the crystal.", "The crystal comes out as a metal with its U, which suits insulators: a U favours moments, and an order of charges or orbitals that would open a gap can be missed."]}, "run_times": {"this_property": ["r²SCAN+U+rVV10 single point, 7 runs (12 atoms, spin-polarised): from 22 s to 99 s (both of those: 1,500 k-points) on 16 vCPUs (AMD EPYC), summing to 6.9 min.", "r²SCAN+U+rVV10 single point (12 atoms, 36 k-points, spin-polarised, cell with vacuum): 61 s on 4 vCPUs (AMD EPYC).", "r²SCAN+U+rVV10 relaxation in a fixed cell, 2 runs (12 atoms, 100 k-points, spin-polarised, cell with vacuum): 52 s (4 steps) and 66 s (5 steps) on 16 vCPUs (AMD EPYC).", "r²SCAN+U+rVV10 single point with band energies, 3 runs (12 atoms, 36 k-points, spin-polarised, cell with vacuum): from 34 s (bands at 17 k-points) to 54 s (bands at 70 k-points) on 16 vCPUs (AMD EPYC), summing to 2.0 min.", "Together these used 3.0 vCPU-hours."]}}